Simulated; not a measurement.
{"formula": "NH4Fe(HAsO4)2", "space_group": "P-1", "property": "magnetic ordering temperature, exchange couplings and magnons", "method": {"name": "r²SCAN+U (U = 2.5 eV on Fe) fit to collinear orders' energies, with a classical Monte Carlo", "program": "The DFT code and UppASD 6.0.2", "known_error": "On oxides and fluorides with a U it was mostly too low, and came within a quarter of the measured ordering temperature for 7 of 9 in our first test but only 1 of 11 in a second, where it gave 0.1 to 2 times the measured one, and it was far too high for a ferromagnetic iodide."}, "notes": ["The couplings are from the energies of collinear orders, with the relaxed crystal held. 16 runs were made, in cells of up to 108 atoms. The k-meshes have 12 to 24 points.", "The magnons are from linear spin-wave theory without anisotropy.", "The Curie–Weiss temperature is much rougher than an ordering temperature, and can have the wrong sign where couplings compete.", "A coupling's neighbours are the number of such pairs that an atom of its first site has, on average.", "With the same couplings, quantum spins S would have mean-field and Curie–Weiss temperatures (S + 1)/S times as large as these classical ones.", "With a U the couplings and magnons may still be too strong. Classical spins order too low, which can hide that in the temperature.", "An element's sites are numbered as they come in the structure.", "The remaining notes are on the crystal's structure and ground state.", "In our tests on oxides, the gap in r²SCAN with a U missed measured ones by 0.5 eV on average, and was about as often too wide as too narrow.", "r²SCAN+U can choose the wrong magnetic order, or give one to a crystal that really has none."], "values": {"neel_temperature_K": 24, "mean_field_temperature_K": 43, "curie_weiss_temperature_K": -55, "model_keeps_the_order": true, "magnon_bandwidth_meV": 5.2, "fastest_magnon_speed_km_per_s": 2.9, "slowest_magnon_speed_km_per_s": 0.85, "mean_spins_with_what_they_induce_μB": {"Fe1": 5.0, "Fe2": 5.0}, "chief_couplings": [{"pair": "Fe1–Fe2", "distance_Å": 4.83, "neighbours": 2, "spins": "parallel", "J_meV": -1.21}, {"pair": "Fe1–Fe2", "distance_Å": 6.22, "neighbours": 2, "spins": "opposed", "J_meV": -1.04}, {"pair": "Fe1–Fe2", "distance_Å": 6.32, "neighbours": 2, "spins": "opposed", "J_meV": -2.36}, {"pair": "Fe1–Fe2", "distance_Å": 6.41, "neighbours": 2, "spins": "opposed", "J_meV": -3.87}, {"pair": "Fe2–Fe2", "distance_Å": 4.91, "neighbours": 1, "spins": "opposed", "J_meV": -0.15}, {"pair": "Fe2–Fe2", "distance_Å": 5.22, "neighbours": 1, "spins": "opposed", "J_meV": -3.11}, {"pair": "Fe2–Fe2", "distance_Å": 5.36, "neighbours": 1, "spins": "opposed", "J_meV": -1.12}]}, "structure": {"cell": {"a": 7.253, "b": 9.082, "c": 9.759, "alpha": 64.52, "beta": 71.25, "gamma": 70.15}, "sites": [["N", "1a", 0, 0, 0], ["N", "2i", 0.1035, 0.1561, 0.5368], ["H", "2i", 0.0491, 0.7939, 0.4368], ["H", "2i", 0.1345, 0.933, 0.0305], ["H", "2i", 0.0393, 0.1221, -0.0203], ["H", "2i", 0.1498, 0.1902, 0.4189], ["H", "2i", 0.0919, 0.7437, 0.7349], ["H", "2i", 0.1337, 0.0273, 0.591], ["H", "2i", 0.1784, 0.2006, 0.5779], ["H", "2i", 0.2239, 0.5492, 0.3041], ["H", "2i", 0.3999, 0.968, 0.7709], ["Fe", "1h", 0.5, 0.5, 0.5], ["Fe", "2i", 0.2994, 0.2733, 0.0579], ["As", "2i", 0.0445, 0.4347, 0.7853], ["As", "2i", 0.406, 0.6521, 0.7754], ["As", "2i", 0.4199, 0.8738, 0.2348], ["O", "2i", 0.0721, 0.3717, 0.21], ["O", "2i", 0.0886, 0.2771, 0.955], ["O", "2i", 0.1006, 0.6351, 0.2714], ["O", "2i", 0.2052, 0.7994, 0.6974], ["O", "2i", 0.2417, 0.054, 0.2113], ["O", "2i", 0.2585, 0.4477, 0.6554], ["O", "2i", 0.3106, 0.5075, 0.9332], ["O", "2i", 0.3334, 0.7278, 0.3988], ["O", "2i", 0.3742, 0.0922, 0.7391], ["O", "2i", 0.4259, 0.4174, 0.3619], ["O", "2i", 0.4709, 0.8216, 0.0788], ["O", "2i", 0.4952, 0.2325, 0.1849]], "relaxed_in": "r²SCAN+U (U = 2.5 eV on Fe)", "starting_structure": "a measured one from the Crystallography Open Database"}, "ground_state": {"method": "r²SCAN+U", "program": "dft", "energy_above_hull_meV_per_atom": 94, "magnetic_order": "antiferromagnetic"}, "notes_on_the_results": {"notes": ["They are fitted to E = −Σ J e·e over pairs of unit vectors, so a positive J favours parallel spins. There are 7 couplings, out to 6.4 Å, which take in those of longer bonds. The fit misses the energies by 0.04 meV per spin, where those energies span 13 meV per spin.", "All of one atom's couplings add up to: Fe1 +12.1, Fe2 +10.4 meV. In such a sum each counts as positive where it favours this order. In the model, parallel spins lie 13 meV per spin above this order, with the structure held.", "In the model this order is stable against every small turn, so no spiral, canting or other order lies lower."]}, "run_times": {"this_property": ["r²SCAN+U single point, 16 runs (spin-polarised): from 18 s (54 atoms, 24 k-points) to 36 s (108 atoms, 12 k-points) on 16 vCPUs, summing to 6.9 min.", "UppASD, classical Heisenberg Monte Carlo temperature scan with the model's ground state and spin waves (6 spins and 22 couplings per cell, supercells of some thousands of spins): 22 s on 16 vCPUs (Intel Xeon).", "Together these used 1.9 vCPU-hours."]}}